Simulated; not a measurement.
{"material": "Mo₀.₂₅W₀.₇₅S₂ on HfSeS", "family": "stacked monolayers of transition-metal dichalcogenides", "design": {"first": "HfSeS", "second": "Mo0.25W0.75S2"}, "what": "The band offsets of one monolayer on another. The barrier for an electron is the second sheet's conduction edge less the first's, and for a hole the first's valence edge less the second's. Where a sheet's two faces are of different elements, the one named last faces the other sheet. A polar sheet's free structure may be given either way up. No sheet's stability was tested. Structures are Cartesian, in Å.", "method": "Each free sheet is relaxed in r²SCAN+rVV10 within its structure type, after a rough relaxation in PBEsol. Its band edges against the vacuum are HSE06's, with r²SCAN's shift by spin–orbit coupling. A slightly strained common cell, relaxed in r²SCAN+rVV10, adds the dipole that joining makes. It stands for a twisted or incommensurate stack, on which the spacing and binding depend. The sheets' mixing of states and screening of each other are left out, as are excitons, and an alloy is one ordered cell. All is in VASP, without spin polarisation.", "check_against_measurements": {"summary": "Five measured barriers for electrons, all between dichalcogenides of Mo, W or Pt, were missed by 0.07 eV on average, and the difference between two that share a sheet by 0.13 eV, against 0.29 for predicting no change. Three are differences of excitons' energies that neglect their binding, so are probably too small (Baranowski 2017, Catanzaro 2023, Zhao 2024), one is converted from a valence offset (Li 2021, with Goryca 2019's gaps), and the only one from tunnelling spectra was missed by 0.26 eV (Zhang 2025). No polar sheet, no sheet of Zr, Hf or Pd, and no gap or binding energy was checked.", "properties": {"barrier for electrons": {"bar": "missed, with only five measured junctions and four independent changes, where it asks for six of each (their error in a change was 0.13 eV, against 0.29 for predicting none)", "least_change_taken_as_resolved": "0.3 eV"}}, "failed": {"barrier for holes": "an error in a change of 1.12 eV, against a bar of 0.35 and 1.07 for predicting no change, mostly through three doubtful measurements among nine"}}, "caution": "Some of these results are doubtful; see the notes after them.", "first": {"name": "HfSeS", "formula": "HfSeS", "structure_type": "octahedra, like CdI₂", "edges_against_the_facing_vacuum_eV": {"r2SCAN": {"valence": -6.076, "conduction": -4.917}, "HSE06": {"valence": -6.325, "conduction": -4.769}, "HSE06_with_spin_orbit_shift": {"valence": -6.178, "conduction": -4.767}}, "edges_in_this_cell's_zone": ["Γ", "M"], "gap_eV": 1.411, "least_direct_gap_eV": 2.289, "vacuum_rise_from_far_to_facing_side_eV": -0.069, "before_relaxing": {"symbols": ["S", "Hf", "Se"], "cell": [[3.6465, 0.0, 0.0], [-1.82325, 3.157962, 0.0], [0.0, 0.0, 17.129279]], "positions": [[-0.0, 2.105308, 7.0], [0.0, 0.0, 8.438812], [1.82325, 1.052654, 10.129279]]}, "relaxed": {"symbols": ["S", "Hf", "Se"], "cell": [[3.689182, 0.0, 0.0], [-1.844591, 3.194925, 0.0], [0.0, 0.0, 16.992775]], "positions": [[-0.0, 2.12995, 7.0], [-0.0, 0.0, 8.385896], [1.844591, 1.064975, 9.992775]]}}, "second": {"name": "Mo0.25W0.75S2", "formula": "MoW3S8", "structure_type": "trigonal prisms, with the metals ordered in a 2×2 cell", "edges_against_the_facing_vacuum_eV": {"r2SCAN": {"valence": -5.96, "conduction": -4.065}, "HSE06": {"valence": -6.17, "conduction": -3.912}, "HSE06_with_spin_orbit_shift": {"valence": -5.996, "conduction": -3.948}}, "edges_in_this_cell's_zone": ["K", "K"], "gap_eV": 2.048, "least_direct_gap_eV": 2.048, "vacuum_rise_from_far_to_facing_side_eV": -0.0, "before_relaxing": {"symbols": ["S", "Mo", "S", "S", "W", "S", "S", "W", "S", "S", "W", "S"], "cell": [[6.3142, 0.0, 0.0], [-3.1571, 5.468258, 0.0], [0.0, 0.0, 17.153204]], "positions": [[-0.0, 1.822753, 7.0], [0.0, 0.0, 8.576602], [-0.0, 1.822753, 10.153204], [-1.57855, 4.556881, 7.0], [-1.57855, 2.734129, 8.576602], [-1.57855, 4.556881, 10.153204], [3.1571, 1.822753, 7.0], [3.1571, 0.0, 8.576602], [3.1571, 1.822753, 10.153204], [1.57855, 4.556881, 7.0], [1.57855, 2.734129, 8.576602], [1.57855, 4.556881, 10.153204]]}, "relaxed": {"symbols": ["S", "Mo", "S", "S", "W", "S", "S", "W", "S", "S", "W", "S"], "cell": [[6.348721, 0.0, 0.0], [-3.17436, 5.498154, 0.0], [0.0, 0.0, 17.122658]], "positions": [[-0.0, 1.835131, 7.0], [-0.0, 0.0, 8.561329], [-0.0, 1.835131, 10.122658], [-1.58509, 4.580588, 7.0], [-1.58176, 2.752206, 8.561329], [-1.58509, 4.580588, 10.122658], [3.17436, 1.832718, 7.002283], [-0.0, 5.491895, 8.561329], [3.17436, 1.832718, 10.120376], [1.58509, 4.580588, 7.0], [1.58176, 2.752206, 8.561329], [1.58509, 4.580588, 10.122658]]}}, "alignment": "type II, with electrons in HfSeS and holes in Mo₀.₂₅W₀.₇₅S₂, 1.25 eV apart", "barriers_from_first_into_second_eV": {"electron": 0.793, "hole": -0.156}, "stack": {"principal_strains": [[-0.0224, -0.0224], [0.0241, 0.0241]], "spacing_A": 3.353, "rigid_binding_meV_per_A2": 15.8, "rise_of_second_sheet_by_the_dipole_eV": -0.025, "before_relaxing": {"symbols": ["S", "Hf", "Se", "S", "Hf", "Se", "S", "Hf", "Se", "S", "Hf", "Se", "S", "Hf", "Se", "S", "Hf", "Se", "S", "Hf", "Se", "S", "Hf", "Se", "S", "Hf", "Se", "S", "Hf", "Se", "S", "Hf", "Se", "S", "Hf", "Se", "S", "Hf", "Se", "S", "Mo", "S", "S", "W", "S", "S", "W", "S", "S", "W", "S", "S", "Mo", "S", "S", "W", "S", "S", "W", "S", "S", "W", "S", "S", "Mo", "S", "S", "W", "S", "S", "W", "S", "S", "W", "S", "S", "Mo", "S", "S", "W", "S", "S", "W", "S", "S", "W", "S"], "cell": [[13.002997, 0.0, 0.0], [6.501498, 11.260926, 0.0], [0.0, 0.0, 23.517433]], "positions": [[11.502651, 8.950992, 9.992775], [10.002305, 10.394701, 8.606879], [9.50219, 8.373509, 7.0], [15.003458, 8.084767, 9.992775], [13.503112, 9.528476, 8.606879], [13.002997, 7.507284, 7.0], [5.501268, 7.218542, 9.992775], [17.003919, 8.662251, 8.606879], [16.503804, 6.641059, 7.0], [9.002075, 6.352317, 9.992775], [7.501729, 7.796026, 8.606879], [7.001614, 5.774834, 7.0], [12.502881, 5.486092, 9.992775], [11.002536, 6.9298, 8.606879], [10.50242, 4.908609, 7.0], [3.000692, 4.619867, 9.992775], [14.503343, 6.063575, 8.606879], [14.003227, 4.042384, 7.0], [6.501498, 3.753642, 9.992775], [5.001153, 5.19735, 8.606879], [4.501037, 3.176159, 7.0], [10.002305, 2.887417, 9.992775], [8.501959, 4.331125, 8.606879], [8.001844, 2.309933, 7.0], [13.503112, 2.021192, 9.992775], [12.002766, 3.4649, 8.606879], [11.502651, 1.443708, 7.0], [4.000922, 1.154967, 9.992775], [2.500576, 2.598675, 8.606879], [2.000461, 0.577483, 7.0], [7.501729, 0.288742, 9.992775], [6.001383, 1.73245, 8.606879], [12.002766, 10.972184, 7.0], [17.504034, 10.683442, 9.992775], [9.50219, 0.866225, 8.606879], [15.503573, 10.105959, 7.0], [8.001844, 9.817217, 9.992775], [0.0, 0.0, 8.606879], [6.001383, 9.239734, 7.0], [5.188264, 4.860817, 16.517433], [3.560749, 5.800463, 14.956104], [5.188264, 4.860817, 13.394775], [8.434732, 4.860817, 16.517433], [6.811498, 5.794054, 14.956104], [8.434732, 4.860817, 13.394775], [3.56075, 2.046822, 16.51515], [8.431322, 2.988437, 14.956104], [3.56075, 2.046822, 13.397057], [6.811498, 2.049293, 16.517433], [5.191674, 2.988437, 14.956104], [6.811498, 2.049293, 13.394775], [11.689762, 4.860817, 16.517433], [10.062248, 5.800463, 14.956104], [11.689762, 4.860817, 13.394775], [14.936231, 4.860817, 16.517433], [13.312997, 5.794054, 14.956104], [14.936231, 4.860817, 13.394775], [10.062248, 2.046822, 16.51515], [14.932821, 2.988437, 14.956104], [10.062248, 2.046822, 13.397057], [13.312997, 2.049293, 16.517433], [11.693173, 2.988437, 14.956104], [13.312997, 2.049293, 13.394775], [8.439013, 10.49128, 16.517433], [0.31, 0.17, 14.956104], [8.439013, 10.49128, 13.394775], [11.685482, 10.49128, 16.517433], [10.062247, 11.424517, 14.956104], [11.685482, 10.49128, 13.394775], [6.811499, 7.677284, 16.51515], [11.682072, 8.6189, 14.956104], [6.811499, 7.677284, 13.397057], [10.062248, 7.679756, 16.517433], [8.442423, 8.618899, 14.956104], [10.062248, 7.679756, 13.394775], [14.940511, 10.49128, 16.517433], [6.811498, 0.17, 14.956104], [14.940511, 10.49128, 13.394775], [18.18698, 10.49128, 16.517433], [16.563746, 11.424517, 14.956104], [18.18698, 10.49128, 13.394775], [13.312997, 7.677284, 16.51515], [18.18357, 8.6189, 14.956104], [13.312997, 7.677284, 13.397057], [16.563746, 7.679756, 16.517433], [14.943922, 8.618899, 14.956104], [16.563746, 7.679756, 13.394775]]}, "relaxed": {"symbols": ["S", "Hf", "Se", "S", "Hf", "Se", "S", "Hf", "Se", "S", "Hf", "Se", "S", "Hf", "Se", "S", "Hf", "Se", "S", "Hf", "Se", "S", "Hf", "Se", "S", "Hf", "Se", "S", "Hf", "Se", "S", "Hf", "Se", "S", "Hf", "Se", "S", "Hf", "Se", "S", "Mo", "S", "S", "W", "S", "S", "W", "S", "S", "W", "S", "S", "Mo", "S", "S", "W", "S", "S", "W", "S", "S", "W", "S", "S", "Mo", "S", "S", "W", "S", "S", "W", "S", "S", "W", "S", "S", "Mo", "S", "S", "W", "S", "S", "W", "S", "S", "W", "S"], "cell": [[13.002997, 0.0, 0.0], [6.501498, 11.260926, 0.0], [0.0, 0.0, 23.491515]], "positions": [[11.501912, 8.948501, 10.067091], [10.002434, 10.393794, 8.64039], [9.502557, 8.37325, 7.000351], [15.002252, 8.08737, 10.066775], [13.50245, 9.528646, 8.641198], [13.003033, 7.507872, 7.000954], [5.499184, 7.218607, 10.066637], [17.003055, 8.662345, 8.640439], [16.503783, 6.64184, 7.000308], [9.002168, 6.354223, 10.064838], [7.501193, 7.795635, 8.639479], [7.001108, 5.774702, 7.000032], [12.507699, 5.488056, 10.062603], [11.002543, 6.929992, 8.640472], [10.502491, 4.909063, 7.000298], [3.003136, 4.618376, 10.062002], [14.503702, 6.064533, 8.640111], [14.003416, 4.04323, 7.000234], [6.501818, 3.753791, 10.064474], [5.000868, 5.197564, 8.639745], [4.501553, 3.175917, 7.000072], [10.002232, 2.891112, 10.061113], [8.501569, 4.33203, 8.639612], [8.001126, 2.310417, 7.000132], [13.504888, 2.020489, 10.054191], [12.002771, 3.465785, 8.639234], [11.502135, 1.444149, 7.000006], [4.001376, 1.150935, 10.063185], [2.501201, 2.598612, 8.638701], [2.000748, 0.576725, 7.000008], [7.500841, 0.289135, 10.064984], [6.001514, 1.732084, 8.640093], [12.002359, 10.971788, 7.000457], [17.4999, 10.685789, 10.058655], [9.501221, 0.866603, 8.639326], [15.502459, 10.106003, 7.000395], [7.998489, 9.814144, 10.059593], [-0.000384, -0.000419, 8.638276], [6.000501, 9.239539, 7.0], [5.19057, 4.860149, 16.487893], [3.560644, 5.800433, 14.950769], [5.189543, 4.860736, 13.413096], [8.433217, 4.860067, 16.488654], [6.812276, 5.792356, 14.949933], [8.432843, 4.858123, 13.411359], [3.559999, 2.046609, 16.486544], [8.429867, 2.988866, 14.950537], [3.558397, 2.050599, 13.42043], [6.812267, 2.05125, 16.487622], [5.192985, 2.989442, 14.950966], [6.812175, 2.050184, 13.412231], [11.691018, 4.860576, 16.489565], [10.061161, 5.800631, 14.951144], [11.688573, 4.857357, 13.418632], [14.934918, 4.86101, 16.489867], [13.311839, 5.792914, 14.951909], [14.929933, 4.860983, 13.415042], [10.060027, 2.045365, 16.486921], [1.928348, 2.991103, 14.95416], [10.062984, 2.041378, 13.422432], [13.313615, 2.051616, 16.491515], [11.692293, 2.988194, 14.95516], [13.311263, 2.051845, 13.425798], [8.442172, 10.490277, 16.490122], [0.311331, 0.169801, 14.956342], [8.444084, 10.493898, 13.42104], [11.685103, 10.490619, 16.488413], [3.562924, 0.163821, 14.952843], [11.684551, 10.493246, 13.410371], [6.810449, 7.675835, 16.485319], [11.681137, 8.620762, 14.949141], [6.814426, 7.678022, 13.416953], [10.063266, 7.681973, 16.4875], [8.444284, 8.619502, 14.951854], [10.063001, 7.68356, 13.412032], [14.942427, 10.489645, 16.488151], [6.812731, 0.169775, 14.950335], [14.945963, 10.487181, 13.41381], [18.186017, 10.489612, 16.491095], [10.063409, 0.159986, 14.953514], [18.189405, 10.489031, 13.420052], [13.31125, 7.676617, 16.48434], [5.180484, 8.618785, 14.951563], [13.310005, 7.676342, 13.412685], [16.564366, 7.681443, 16.487682], [14.944561, 8.617679, 14.950129], [16.564892, 7.681122, 13.412483]]}}, "notes_on_the_results": {"warnings": ["One barrier is too near zero for this method to settle the type of alignment."]}, "run_times": ["r²SCAN+rVV10 relaxation of a free sheet in VASP, on 9×9 k-points (3 atoms): 1,118 s on 16 vCPUs (AMD EPYC).", "r²SCAN and HSE06 bands of a free sheet in VASP, on 12×12 k-points (3 atoms): 145 s on 16 vCPUs (Intel Xeon).", "r²SCAN bands of a free sheet with spin–orbit coupling in VASP, on 24×24 k-points (3 atoms): 318 s on 16 vCPUs (Intel Xeon).", "r²SCAN+rVV10 relaxation of a free sheet in VASP, on 5×5 k-points (12 atoms): 1,694 s on 16 vCPUs (AMD EPYC).", "r²SCAN and HSE06 bands of a free sheet in VASP, on 6×6 k-points (12 atoms): 238 s on 60 vCPUs (Intel Xeon).", "r²SCAN bands of a free sheet with spin–orbit coupling in VASP, on 6×6 k-points (12 atoms): 165 s on 60 vCPUs (Intel Xeon).", "r²SCAN+rVV10 search for the stack's spacing in VASP, on 2×2 k-points (87 atoms): 1,817 s on 60 vCPUs (AMD EPYC).", "r²SCAN+rVV10 relaxation of the stack in VASP, on 2×2 k-points (87 atoms): 2,255 s on 60 vCPUs (AMD EPYC).", "r²SCAN+rVV10 energy and dipole of the stack in VASP, on 2×2 k-points (87 atoms): 8,503 s on 60 vCPUs (AMD EPYC).", "r²SCAN+rVV10 energy and dipole of the stack's lower sheet in VASP, on 2×2 k-points (39 atoms): 586 s on 60 vCPUs (AMD EPYC).", "r²SCAN+rVV10 energy and dipole of the stack's upper sheet in VASP, on 2×2 k-points (48 atoms): 654 s on 60 vCPUs (AMD EPYC)."]}